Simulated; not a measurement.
{"formula": "Sn5O6", "space_group": "P2_1/c", "property": "vacancy", "of": {"defect": "Sn vacancy", "charge": 0}, "method": {"name": "r²SCAN+rVV10 supercell, relaxed in a fixed cell", "program": "dft", "known_error": "In 25 pure metals the vacancy's energy was 0.3 eV from the measured one on average and up to 1.1 eV off, and five vacancies other than O's in compounds with a gap were 0.2 to 1.1 eV too low; no alloy or metallic compound was checked, and of magnetic compounds only two oxides, whose O vacancies were 0.3 and 0.9 eV too high."}, "notes": ["Only the neutral defect was calculated, though in a crystal with a gap a charged one may cost less.", "An element's sites are numbered in the order in which the structure lists them.", "The values leave out spin–orbit coupling.", "The remaining notes are on the crystal's structure and ground state.", "The gap in r²SCAN+rVV10 is typically 20 to 30% too narrow, by our tests."], "values": {"formation_energy_with_its_atom_put_in_its_element_eV": null, "element_as": null, "change_of_net_moment_muB": null}, "structure": {"cell": {"a": 13.536, "b": 4.845, "c": 5.771, "beta": 91.93}, "sites": [["Sn", "2a", 0, 0, 0], ["Sn", "4e", 0.1954, 0.0015, 0.345], ["Sn", "4e", 0.4009, -0.0014, 0.8217], ["O", "4e", 0.0578, 0.1981, 0.2908], ["O", "4e", 0.1386, 0.6808, 0.5363], ["O", "4e", 0.4573, 0.1853, 0.1266]], "relaxed_in": "r²SCAN+rVV10", "starting_structure": "a calculated one from the Materials Project"}, "ground_state": {"method": "r²SCAN+rVV10", "program": "dft", "energy_above_hull_meV_per_atom": 38, "magnetic_order": "none"}, "notes_on_the_results": {"notes": ["Its energy isn't settled. Of the 58 atoms over 5.1 Å away, it moves 1 by more than the 0.5 Å that is allowed. The largest such move is Sn's 0.68 Å, so the supercell may be too small for it, or the crystal unstable. In a supercell of 88 atoms that repeats every 11.3 Å, the calculation gave 3.04 eV for the vacancy on Sn3, against grey Sn (space group Fd-3m). A lone vacancy's energy in this crystal may be very different, so nothing here counts as a value. A learned potential (PET-OMat) gave DFT its first guess. Six further starting structures for DFT, on two of the sites, had a new bond between two of the vacancy's anions. Those gave no clearly lower form."]}, "run_times": {"this_property": ["The learned potential PET-OMat, relaxations of a supercell with a vacancy (87 atoms, 3 defect positions): 2.5 min on 16 vCPUs (AMD EPYC).", "r²SCAN+rVV10 relaxation in a fixed cell, 15 runs (5 k-points): from 43 s (87 atoms, 6 steps) to 5.5 min (87 atoms, spin-polarised, 23 steps) on 16 vCPUs (AMD EPYC), summing to 32 min.", "r²SCAN+rVV10 single point, 24 runs: from 7 s (22 atoms, 48 k-points) to 79 s (87 atoms, 5 k-points, spin-polarised) on 16 vCPUs (AMD EPYC), summing to 18 min.", "r²SCAN+rVV10 single point (22 atoms, 20 k-points): 17 s on 4 vCPUs (Intel Xeon).", "Together these used 14 vCPU-hours.", "Its runs, timed or not, include those on the perfect crystal, but not any shared ones behind its element's energy."]}}